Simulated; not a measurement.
{"formula": "Ba3SnS4", "space_group": "Pmm2", "property": "electronic permittivity and Born charges", "method": {"name": "HSE06 perturbation theory, with the ions held, on the structure from r²SCAN+rVV10", "program": "dft", "known_error": "In our tests of HSE06 on 19 crystals without moments, the electronic permittivity was typically 2% from the measured one, and at worst 35% too low."}, "notes": ["The indices and the reflectance, at normal incidence, hold well below the gap and above the vibrations, and the polarisability is by Clausius and Mossotti's relation. A single permittivity is a mean over directions, and the single index and the reflectance follow from the mean electronic permittivity. The principal indices are listed lowest first, and the birefringence is their spread.", "Tensors have x along a and y in the plane of a and b, and a Born tensor is that of the atom at its site's listed position, with a row for each direction of the field. An element's sites are numbered in the structure's order.", "The structure's stability wasn't tested in HSE06.", "The values leave out spin–orbit coupling."], "caution": "Some of these results are doubtful; see the notes after them.", "structure": {"cell": {"a": 4.433, "b": 12.254, "c": 4.528}, "sites": [["Ba", "1a", 0, 0, 0], ["Ba", "2h", 0.5, 0.2626, 0.5027], ["Sn", "1b", 0, 0.5, 0.9447], ["S", "1c", 0.5, 0, 0.4981], ["S", "1d", 0.5, 0.5, 0.2713], ["S", "2g", 0, 0.2591, 1.0041]], "relaxed_in": "r²SCAN+rVV10", "starting_structure": "a calculated one from the Open Quantum Materials Database"}, "values": {"electronic_permittivity": 5.78, "refractive_index": 2.4, "principal_refractive_indices": [2.323, 2.364, 2.523], "birefringence": 0.2, "reflectance_below_the_gap": 0.17, "electronic_polarisability_Å3_per_formula_unit": 36.1, "electronic_permittivity_tensor": [[6.36, 0, 0], [0, 5.59, 0], [0, 0, 5.4]], "born_charges_e": [{"site": "Ba1", "mean": 2.78, "tensor": [[2.54, 0, 0], [0, 3.2, 0], [0, 0, 2.59]]}, {"site": "Ba2", "mean": 2.64, "tensor": [[2.58, 0, 0], [0, 2.52, -0.11], [0, -0.08, 2.81]]}, {"site": "Sn", "mean": 2.9, "tensor": [[4.22, 0, 0], [0, 3.46, 0], [0, 0, 1.02]]}, {"site": "S1", "mean": -2.71, "tensor": [[-2.55, 0, 0], [0, -3.0, 0], [0, 0, -2.58]]}, {"site": "S2", "mean": -2.85, "tensor": [[-4.73, 0, 0], [0, -1.7, 0], [0, 0, -2.11]]}, {"site": "S3", "mean": -2.7, "tensor": [[-2.32, 0, 0], [0, -3.5, 0.3], [0, -0.11, -2.28]]}]}, "ground_state": {"method": "r²SCAN+rVV10", "program": "dft", "energy_above_hull_meV_per_atom": 53, "magnetic_order": "none"}, "notes_on_the_results": {"notes": ["Those differ slightly, which adds to the error of any difference between the runs, and can by itself fail a check.", "The field's first k-mesh was too coarse, so HSE06's response is from a finer one.", "Where the gap without exact exchange is narrow or closed, as it is here, HSE06's electronic permittivity can be far off.", "The remaining notes are on the crystal's structure and ground state.", "Learned potentials relaxed some other structures of this formula and put them higher, and DFT didn't calculate them, so one may still be lower.", "At its size, the gap in r²SCAN+rVV10 is typically 20 to 40% too narrow, by our tests, and can be under half the real one."]}, "run_times": {"this_property": ["HSE06 single point (8 atoms, 32 k-points): 14 s on 16 vCPUs (Intel Xeon).", "HSE06 DFPT permittivity and Born charges with their ground state (8 atoms, 32 k-points): 7.1 min on 16 vCPUs (AMD EPYC).", "r²SCAN DFPT permittivity and Born charges with their ground state (8 atoms, 32 k-points): 70 s on 4 vCPUs (Intel Xeon).", "r²SCAN DFPT permittivity and Born charges with their ground state (8 atoms, 100 k-points, 400-point k-mesh for the density and further k-points of its own for the field's response): 37 s on 16 vCPUs (Intel Xeon).", "HSE06 DFPT permittivity and Born charges with their ground state (8 atoms, 128 k-points, further k-points of its own for the field's response): 4.6 min on 32 vCPUs (Intel Xeon).", "Together these used 4.7 vCPU-hours."]}}